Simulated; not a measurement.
{"fragment": "CCO", "formula": "C2O", "face": "Pt(111)", "about": "Part of a network of reactions for the thermal atomic layer deposition of Pt on itself. The slab was cut from the crystal at rev-vdW-DF2's lattice (a = 3.954 Å), and is 6.8 Å thick, with its lowest 50% of atoms held. In rev-vdW-DF2's tests of this slab with Cl, CO and an adatom, a finer k-mesh than the energies' moved an energy of adsorption by up to 0.02 eV (1.5%), a wider cell (where the site was the same) by 0.03 eV (1.7%), and more held layers by 0.04 eV (2.7%), where the percentages are of those energies' mean size.", "method": "Plane-wave PAW DFT. rev-vdW-DF2 made the structures and vibrations, from starts that learned potentials proposed, and r²SCAN+rVV10, optB88-vdW and RPBE are single points on those structures. optB88-vdW is close kin to rev-vdW-DF2, so their agreement shows little, and RPBE has no dispersion, so it binds large fragments too weakly. A star marks what is adsorbed. Each fragment is alone in its cell on a clean face, where a film that grows is crowded and rough. Energies are electronic, with no zero-point energy unless they say so. The slab is Pt76, with its lowest 38 atoms held, in a cell of 1.29 nm² by 22.5 Å, with a dipole correction. Its k-mesh is 2×2 shifted for structures and 3×3 shifted for energies, which are extrapolated from a Gaussian smearing of 0.2 eV. Each energy had a search for lower electronic states. rev-vdW-DF2's also tested for a magnet, and the other methods have spin only where it found one. Free molecules and solids were relaxed in rev-vdW-DF2 too, in cells and meshes of their own, and each method has one cutoff for them and the slab. Atoms count as bonded within 1.22 times the sum of their covalent radii plus 0.1 Å, and hollows of different stacking aren't told apart. Wavenumbers are with the slab held still, so by the reduced mass the stretch of a bond to one of its atoms is too low, by up to about half where that atom is much the lighter.", "search": "The learned potential PET-MAD relaxed 112 starts, which were made by docking it at random sites. It then tried 64 changes to the lowest. Another learned potential relaxed 144 more starts. DFT relaxed 5 of the proposed structures.", "known_errors": ["Against 9 binding energies of H, O and small molecules on Ru, Rh and Ir, derived from measurements, the mean absolute error was 0.33 eV (29% of the mean size) in rev-vdW-DF2, 0.49 (43%) in r²SCAN+rVV10, 0.33 (29%) in optB88-vdW and 0.29 (25%) in RPBE. In rev-vdW-DF2, all of them were too strong. RPBE's error is mostly that of NH₃ and two alkanes, which it binds too weakly or not at all. In rev-vdW-DF2, 7 differences between them of over 0.2 eV (0.61 on average) were 25% off, and 100% had the right sign. So rev-vdW-DF2 missed our pass mark (0.2 eV and 25%, with differences under 50% off and 85% right in sign). Trends between faces are barely tested. No measured case had a halogen, a precursor or a large ligand, or was on Mo or a compound.", "No measured case had B, Si, P, a bare cluster or a C–C scission, and the error in an energy of formation grows with each atom.", "A random 75 early fragments were searched again, about three times as hard and from another seed. In rev-vdW-DF2 that found a state over 0.1 eV lower (3% of a mean formation energy) in 6 of them, by at most 0.8 eV. The larger ones among them had had about 50 to 65 starts on PET-MAD, where later ones have 112."], "formation_energy_eV": {"reaction": "2 CH4(g) + H2O(g) → CCO* + 5 H2(g)", "rev-vdW-DF2": 2.95, "r²SCAN+rVV10": 3.19, "optB88-vdW": 2.95, "RPBE": 3.68, "range": "0.73 eV, 23% of their mean size (0.24 eV without RPBE)", "signs": "agree"}, "in_rev-vdW-DF2": {"bonded": "C to 3 Pt", "bonds_to_the_slab_Å": {"C1–Pt(s)": [2.03, 2.03, 2.03]}, "own_bonds_Å": {"C1–C2": 1.35, "C2–O3": 1.16}, "bader_charge_e": -0.15, "bader_charges_e": {"C1": -0.08, "C2": 0.95, "O3": -1.02}, "work_function_eV": {"clean": 5.95, "with_it": 5.78}, "d_band_centre_of_the_bonded_atoms_when_clean_eV": -2.18, "largest_move_of_a_slab_atom_Å": 0.15, "wavenumbers_cm-1": "48 48 283 402 403 572 574 1150 2081", "poses_and_their_eV_above_it_on_the_structures_mesh": [["C to 3 Pt", 0.0], ["C to 3 Pt; C to 1 Pt", 0.07], ["C to 3 Pt", 0.26], ["C to 3 Pt; C to 1 Pt", 0.31]], "structure_Å": "C1 0.00 0.00 1.15; C2 0.01 0.00 2.50; O3 0.01 0.00 3.66; Pt(s) -0.69 -1.59 0.09; Pt(s) -1.03 1.39 0.09; Pt(s) 1.72 0.20 0.08"}, "run_times": ["a search for a fragment's poses with the learned potential PET-MAD (79 atoms): 594 s on 16 vCPUs (Intel Xeon).", "relaxations with a learned potential, and not DFT (79 atoms): 20 s on one shared H100.", "rev-vdW-DF2 relaxation of a slab, 6 runs (76 to 79 atoms): 85 to 681 s each on 16 vCPUs (Intel Xeon).", "rev-vdW-DF2 single point on a slab, with a search for lower electronic states, 4 runs (76 to 79 atoms): 46 to 606 s each on 16 vCPUs (AMD EPYC, Intel Xeon).", "r²SCAN+rVV10 single point on a slab, with a search for lower electronic states, 2 runs (76 to 79 atoms): 208 to 508 s each on 16 vCPUs (AMD EPYC, Intel Xeon).", "optB88-vdW single point on a slab, with a search for lower electronic states, 2 runs (76 to 79 atoms): 71 to 169 s each on 16 vCPUs (AMD EPYC, Intel Xeon).", "RPBE single point on a slab, with a search for lower electronic states, 2 runs (76 to 79 atoms): 63 to 78 s each on 16 vCPUs (AMD EPYC).", "rev-vdW-DF2 force constants of an adsorbate by finite differences in the DFT code (79 atoms): 351 s on 16 vCPUs (AMD EPYC)."]}